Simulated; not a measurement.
{"series": "Capture at the levels of Ca_Hf–Li_i in monoclinic HfO₂", "what_changes": "the charge", "about": "These values are gathered from the members' own records, and the series may have further members that aren't given here. A pair of members is compared in the methods that have both. The methods disagree on it if two put it in opposite orders, each by more than any stated margin, and it's otherwise too close to tell if one is within that margin. Signs are counted likewise. A percentage is null where the mean size is within the margin. Agreement between methods doesn't show that they're right.", "quantities": [{"quantity": "the level above the valence band, in eV", "methods_and_checks": ["DFT, in supercells of 120 to 224 sites, with the screened hybrid HSE06, r²SCAN with 1/ε∞ of exact exchange (DD-r²SCAN), the middle-range hybrid HISS and plain r²SCAN. Each has its own band edges and its own curves, along the line between the two charges' minima. A small v is a vacancy. HSE06's levels passed their lab check, missing 55 measured ones, mostly in Si, Ge and GaN, by 0.13 eV on average (10% of the gap), while HISS's and r²SCAN's failed it. HSE06's differences within a host missed by 0.14 eV, nearly their own mean size, its only three in oxides were about 0.4 eV too shallow, and no gate oxide or silicon nitride was checked."], "members": [{"member": "(+1/0)", "note": "0 is never the stable charge. Its own record has further notes.", "HSE06": 1.28, "DD-r²SCAN": 1.5}, {"member": "(0/-1)", "note": "0 is never the stable charge.", "HSE06": 0.66, "DD-r²SCAN": 1.1}], "agreement": {"margin": 0.03, "DD-r²SCAN against HSE06": {"on_each_member's_sign": {"agree": 2, "disagree": 0}, "on_each_pair's_order": {"disagree": 0}, "mean_difference": 0.33, "mean_absolute_difference_as_percent_of_the_mean_size": 34.0, "mean_absolute_difference_in_changes_between_members_as_percent_of_their_mean_size": 35.5}}}, {"quantity": "the mean of the two charges' relaxation energies, in eV", "methods_and_checks": ["DFT, in supercells of 120 to 224 sites, with the screened hybrid HSE06, r²SCAN with 1/ε∞ of exact exchange (DD-r²SCAN), the middle-range hybrid HISS and plain r²SCAN. Each has its own band edges and its own curves, along the line between the two charges' minima. A small v is a vacancy. These missed their lab check: 20 in HSE06, mostly in GaN, were too large by 0.17 eV on average (53% of their mean), as an offset and not a factor, though changes within a host were good to 28%."], "members": [{"member": "(+1/0)", "note": "0 is never the stable charge. Its own record has further notes. HSE06's rests on an extended curve. In HSE06 and DD-r²SCAN the relaxation energy of Ca_Hf–Li_i(+1) is from a calculated point that the curves leave out, where the carrier has partly spread.", "HSE06": 3.29, "DD-r²SCAN": 3.43}, {"member": "(0/-1)", "note": "0 is never the stable charge. HSE06's and DD-r²SCAN's rest on an extended curve.", "HSE06": 1.36, "DD-r²SCAN": 1.33}], "agreement": {"margin": 0.03, "DD-r²SCAN against HSE06": {"on_each_member's_sign": {"agree": 2, "disagree": 0}, "on_each_pair's_order": {"disagree": 0}, "mean_difference": 0.055, "mean_absolute_difference_as_percent_of_the_mean_size": 3.7, "mean_absolute_difference_in_changes_between_members_as_percent_of_their_mean_size": 8.8}}}, {"quantity": "the classical barrier to capturing an electron, in eV, where the level is in the gap and the curves give one under 2.5", "methods_and_checks": ["DFT, in supercells of 120 to 224 sites, with the screened hybrid HSE06, r²SCAN with 1/ε∞ of exact exchange (DD-r²SCAN), the middle-range hybrid HISS and plain r²SCAN. Each has its own band edges and its own curves, along the line between the two charges' minima. A small v is a vacancy. These missed their lab check: half of 16 in HSE06 were 0.12 to 2.3 eV where the measured activation energy is under 0.09, so a high one doesn't show that the real capture is slow."], "members": [{"member": "(+1/0)", "note": "0 is never the stable charge. Its own record has further notes. HSE06's and DD-r²SCAN's rest on an extended curve.", "HSE06": 0.0, "DD-r²SCAN": 0.05}, {"member": "(0/-1)", "note": "0 is never the stable charge."}]}, {"quantity": "the classical barrier to capturing a hole, in eV, where the level is in the gap and the curves give one under 2.5", "methods_and_checks": ["DFT, in supercells of 120 to 224 sites, with the screened hybrid HSE06, r²SCAN with 1/ε∞ of exact exchange (DD-r²SCAN), the middle-range hybrid HISS and plain r²SCAN. Each has its own band edges and its own curves, along the line between the two charges' minima. A small v is a vacancy. These missed their lab check: half of 16 in HSE06 were 0.12 to 2.3 eV where the measured activation energy is under 0.09, so a high one doesn't show that the real capture is slow."], "members": [{"member": "(+1/0)", "note": "0 is never the stable charge. Its own record has further notes."}, {"member": "(0/-1)", "note": "0 is never the stable charge. HSE06's and DD-r²SCAN's rest on an extended curve.", "HSE06": 0.06, "DD-r²SCAN": 0.0}]}]}